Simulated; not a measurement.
{"formula": "Ba(H2PO2)2", "space_group": "Ccce", "property": "infrared spectrum", "method": {"name": "r²SCAN+rVV10, from the harmonic vibrations at Γ and the Born charges, with the response to a field in r²SCAN", "program": "dft", "known_error": "In our tests of r²SCAN on 200 measured infrared and Raman lines of 41 crystals, half of the frequencies were within 1.6% and nine in ten within 7%, soft ones worst, but no intensity was compared with a measurement."}, "notes": ["By symmetry, the optical modes are 7Ag + 9B1g + 8B2g + 9B3g, seen in Raman spectra alone; 8B1u + 7B2u + 8B3u, seen in infrared spectra alone; and 7Au, seen in neither.", "Only a few kinds of bond are examined in naming a mode's motion, so it may also stretch others.", "The lines are at their harmonic, transverse frequencies. Stability away from Γ wasn't calculated. Intensities are areas, averaged over directions and for a mole of the formula as it's written. A relative one has the largest as 100, and is null where symmetry forbids the line. Brackets give the direction of the field that is absorbed. Only the main shares of the kinetic energy are given.", "The remaining notes are on the crystal's structure and ground state.", "The gap in r²SCAN+rVV10 is typically 20 to 30% too narrow, by our tests."], "caution": "Some of these results are doubtful; see the notes after them.", "values": {"infrared_active_lines": 23, "strongest_line_cm-1": 1146, "its_intensity_km_per_mol": 792, "total_intensity_km_per_mol": 4497, "highest_polar_longitudinal_frequency_cm-1": 2429, "lines": [{"frequency_cm-1": 77, "symmetry": "B1g", "relative_intensity": null, "raman_active": true, "kinetic_energy": "O 41%, Ba 30%, P 22%"}, {"frequency_cm-1": 84, "symmetry": "B3g", "relative_intensity": null, "raman_active": true, "kinetic_energy": "O 48%, P 42%", "motion": "shifts H₂PO₂ groups"}, {"frequency_cm-1": 84, "symmetry": "B2g", "relative_intensity": null, "raman_active": true, "kinetic_energy": "Ba 95%"}, {"frequency_cm-1": 93, "symmetry": "B3g", "relative_intensity": null, "raman_active": true, "kinetic_energy": "Ba 60%, O 19%, P 18%"}, {"frequency_cm-1": 107, "symmetry": "B1g", "relative_intensity": null, "raman_active": true, "kinetic_energy": "Ba 38%, O 37%, P 24%", "motion": "shifts H₂PO₂ groups"}, {"frequency_cm-1": 109, "symmetry": "B3u (∥ a)", "relative_intensity": 1, "raman_active": false, "kinetic_energy": "O 63%, P 23%", "motion": "turns H₂PO₂ groups"}, {"frequency_cm-1": 113, "symmetry": "B1u (∥ c)", "relative_intensity": 5, "raman_active": false, "kinetic_energy": "O 64%, Ba 22%"}, {"frequency_cm-1": 126, "symmetry": "B3u (∥ a)", "relative_intensity": 6, "raman_active": false, "kinetic_energy": "O 36%, P 34%, Ba 27%", "motion": "shifts H₂PO₂ groups"}, {"frequency_cm-1": 139, "symmetry": "B2g", "relative_intensity": null, "raman_active": true, "kinetic_energy": "O 53%, P 44%", "motion": "shifts H₂PO₂ groups"}, {"frequency_cm-1": 148, "symmetry": "Au", "relative_intensity": null, "raman_active": false, "kinetic_energy": "O 49%, P 48%", "motion": "shifts H₂PO₂ groups"}, {"frequency_cm-1": 151, "symmetry": "B1u (∥ c)", "relative_intensity": 1, "raman_active": false, "kinetic_energy": "O 48%, P 38%"}, {"frequency_cm-1": 153, "symmetry": "Ag", "relative_intensity": null, "raman_active": true, "kinetic_energy": "P 51%, O 46%", "motion": "shifts H₂PO₂ groups"}, {"frequency_cm-1": 154, "symmetry": "B3g", "relative_intensity": null, "raman_active": true, "kinetic_energy": "O 61%, P 31%", "motion": "shifts H₂PO₂ groups"}, {"frequency_cm-1": 162, "symmetry": "B1g", "relative_intensity": null, "raman_active": true, "kinetic_energy": "O 55%, P 36%", "motion": "shifts H₂PO₂ groups"}, {"frequency_cm-1": 165, "symmetry": "B3g", "relative_intensity": null, "raman_active": true, "kinetic_energy": "O 48%, Ba 30%, P 17%", "motion": "turns H₂PO₂ groups"}, {"frequency_cm-1": 165, "symmetry": "B2u (∥ b)", "relative_intensity": 3, "raman_active": false, "kinetic_energy": "O 78%", "motion": "turns H₂PO₂ groups"}, {"frequency_cm-1": 166, "symmetry": "B1u (∥ c)", "relative_intensity": 4, "raman_active": false, "kinetic_energy": "O 43%, P 36%, Ba 19%", "motion": "shifts H₂PO₂ groups"}, {"frequency_cm-1": 166, "symmetry": "B3u (∥ a)", "relative_intensity": 3, "raman_active": false, "kinetic_energy": "O 53%, P 30%, Ba 16%", "motion": "shifts H₂PO₂ groups"}, {"frequency_cm-1": 170, "symmetry": "B2u (∥ b)", "relative_intensity": 9, "raman_active": false, "kinetic_energy": "O 44%, Ba 36%, P 17%"}, {"frequency_cm-1": 172, "symmetry": "B1g", "relative_intensity": null, "raman_active": true, "kinetic_energy": "O 38%, P 30%, Ba 24%"}, {"frequency_cm-1": 195, "symmetry": "Ag", "relative_intensity": null, "raman_active": true, "kinetic_energy": "O 96%", "motion": "turns H₂PO₂ groups"}, {"frequency_cm-1": 201, "symmetry": "B2g", "relative_intensity": null, "raman_active": true, "kinetic_energy": "O 90%", "motion": "turns H₂PO₂ groups"}, {"frequency_cm-1": 242, "symmetry": "B1u (∥ c)", "relative_intensity": 21, "raman_active": false, "kinetic_energy": "O 47%, H 30%, P 21%", "motion": "turns H₂PO₂ groups"}, {"frequency_cm-1": 250, "symmetry": "B3u (∥ a)", "relative_intensity": 21, "raman_active": false, "kinetic_energy": "O 49%, H 29%, P 20%", "motion": "turns H₂PO₂ groups"}, {"frequency_cm-1": 251, "symmetry": "B1g", "relative_intensity": null, "raman_active": true, "kinetic_energy": "O 55%, H 28%, P 16%", "motion": "turns H₂PO₂ groups"}, {"frequency_cm-1": 251, "symmetry": "B3g", "relative_intensity": null, "raman_active": true, "kinetic_energy": "O 49%, H 29%, P 22%", "motion": "turns H₂PO₂ groups"}, {"frequency_cm-1": 274, "symmetry": "Au", "relative_intensity": null, "raman_active": false, "kinetic_energy": "O 95%", "motion": "turns H₂PO₂ groups"}, {"frequency_cm-1": 440, "symmetry": "B2g", "relative_intensity": null, "raman_active": true, "kinetic_energy": "O 70%, P 28%", "motion": "bends H₂PO₂ groups"}, {"frequency_cm-1": 447, "symmetry": "B2u (∥ b)", "relative_intensity": 18, "raman_active": false, "kinetic_energy": "O 72%, P 26%", "motion": "bends H₂PO₂ groups"}, {"frequency_cm-1": 462, "symmetry": "Au", "relative_intensity": null, "raman_active": false, "kinetic_energy": "O 74%, P 24%", "motion": "bends H₂PO₂ groups"}, {"frequency_cm-1": 480, "symmetry": "Ag", "relative_intensity": null, "raman_active": true, "kinetic_energy": "O 77%, P 21%", "motion": "bends H₂PO₂ groups"}, {"frequency_cm-1": 792, "symmetry": "B3u (∥ a)", "relative_intensity": 22, "raman_active": false, "kinetic_energy": "H 67%, P 19%", "motion": "bends H₂PO₂ groups"}, {"frequency_cm-1": 799, "symmetry": "B3g", "relative_intensity": null, "raman_active": true, "kinetic_energy": "H 67%, P 20%", "motion": "bends H₂PO₂ groups"}, {"frequency_cm-1": 805, "symmetry": "B1u (∥ c)", "relative_intensity": 22, "raman_active": false, "kinetic_energy": "H 66%, P 20%", "motion": "bends H₂PO₂ groups"}, {"frequency_cm-1": 812, "symmetry": "B1g", "relative_intensity": null, "raman_active": true, "kinetic_energy": "H 66%, P 20%", "motion": "bends H₂PO₂ groups"}, {"frequency_cm-1": 903, "symmetry": "B2u (∥ b)", "relative_intensity": 0, "raman_active": false, "kinetic_energy": "H 95%", "motion": "bends H₂PO₂ groups"}, {"frequency_cm-1": 919, "symmetry": "B2g", "relative_intensity": null, "raman_active": true, "kinetic_energy": "H 95%", "motion": "bends H₂PO₂ groups"}, {"frequency_cm-1": 921, "symmetry": "Au", "relative_intensity": null, "raman_active": false, "kinetic_energy": "H 95%", "motion": "bends H₂PO₂ groups"}, {"frequency_cm-1": 940, "symmetry": "Ag", "relative_intensity": null, "raman_active": true, "kinetic_energy": "H 96%", "motion": "bends H₂PO₂ groups"}, {"frequency_cm-1": 1022, "symmetry": "B2u (∥ b)", "relative_intensity": 87, "raman_active": false, "kinetic_energy": "O 77%, P 22%", "motion": "stretches P–O symmetrically"}, {"frequency_cm-1": 1039, "symmetry": "B2g", "relative_intensity": null, "raman_active": true, "kinetic_energy": "O 77%, P 22%", "motion": "stretches P–O symmetrically"}, {"frequency_cm-1": 1041, "symmetry": "Au", "relative_intensity": null, "raman_active": false, "kinetic_energy": "O 77%, P 22%", "motion": "stretches P–O symmetrically"}, {"frequency_cm-1": 1060, "symmetry": "Ag", "relative_intensity": null, "raman_active": true, "kinetic_energy": "O 76%, P 19%", "motion": "stretches P–O symmetrically"}, {"frequency_cm-1": 1076, "symmetry": "B3u (∥ a)", "relative_intensity": 10, "raman_active": false, "kinetic_energy": "H 91%", "motion": "bends H₂PO₂ groups"}, {"frequency_cm-1": 1084, "symmetry": "B3g", "relative_intensity": null, "raman_active": true, "kinetic_energy": "H 92%", "motion": "bends H₂PO₂ groups"}, {"frequency_cm-1": 1087, "symmetry": "B1u (∥ c)", "relative_intensity": 15, "raman_active": false, "kinetic_energy": "H 92%", "motion": "bends H₂PO₂ groups"}, {"frequency_cm-1": 1095, "symmetry": "B1g", "relative_intensity": null, "raman_active": true, "kinetic_energy": "H 92%", "motion": "bends H₂PO₂ groups"}, {"frequency_cm-1": 1146, "symmetry": "B3u (∥ a)", "relative_intensity": 100, "raman_active": false, "kinetic_energy": "O 57%, P 43%", "motion": "stretches P–O antisymmetrically"}, {"frequency_cm-1": 1148, "symmetry": "B2u (∥ b)", "relative_intensity": 17, "raman_active": false, "kinetic_energy": "H 97%", "motion": "bends H₂PO₂ groups"}, {"frequency_cm-1": 1149, "symmetry": "B1u (∥ c)", "relative_intensity": 93, "raman_active": false, "kinetic_energy": "O 56%, P 43%", "motion": "stretches P–O antisymmetrically"}, {"frequency_cm-1": 1151, "symmetry": "B1g", "relative_intensity": null, "raman_active": true, "kinetic_energy": "O 56%, P 44%", "motion": "stretches P–O antisymmetrically"}, {"frequency_cm-1": 1151, "symmetry": "Au", "relative_intensity": null, "raman_active": false, "kinetic_energy": "H 96%", "motion": "bends H₂PO₂ groups"}, {"frequency_cm-1": 1152, "symmetry": "B3g", "relative_intensity": null, "raman_active": true, "kinetic_energy": "O 56%, P 44%", "motion": "stretches P–O antisymmetrically"}, {"frequency_cm-1": 1152, "symmetry": "B2g", "relative_intensity": null, "raman_active": true, "kinetic_energy": "H 97%", "motion": "bends H₂PO₂ groups"}, {"frequency_cm-1": 1159, "symmetry": "Ag", "relative_intensity": null, "raman_active": true, "kinetic_energy": "H 92%", "motion": "bends H₂PO₂ groups"}, {"frequency_cm-1": 2398, "symmetry": "B3u (∥ a)", "relative_intensity": 29, "raman_active": false, "kinetic_energy": "H 96%", "motion": "stretches P–H antisymmetrically"}, {"frequency_cm-1": 2413, "symmetry": "B3g", "relative_intensity": null, "raman_active": true, "kinetic_energy": "H 96%", "motion": "stretches P–H antisymmetrically"}, {"frequency_cm-1": 2418, "symmetry": "B1u (∥ c)", "relative_intensity": 31, "raman_active": false, "kinetic_energy": "H 96%", "motion": "stretches P–H antisymmetrically"}, {"frequency_cm-1": 2418, "symmetry": "B2u (∥ b)", "relative_intensity": 49, "raman_active": false, "kinetic_energy": "H 98%", "motion": "stretches P–H symmetrically"}, {"frequency_cm-1": 2425, "symmetry": "Au", "relative_intensity": null, "raman_active": false, "kinetic_energy": "H 98%", "motion": "stretches P–H symmetrically"}, {"frequency_cm-1": 2428, "symmetry": "B2g", "relative_intensity": null, "raman_active": true, "kinetic_energy": "H 98%", "motion": "stretches P–H symmetrically"}, {"frequency_cm-1": 2432, "symmetry": "B1g", "relative_intensity": null, "raman_active": true, "kinetic_energy": "H 96%", "motion": "stretches P–H antisymmetrically"}, {"frequency_cm-1": 2433, "symmetry": "Ag", "relative_intensity": null, "raman_active": true, "kinetic_energy": "H 98%", "motion": "stretches P–H symmetrically"}]}, "structure": {"origin_choice": 2, "cell": {"a": 6.259, "b": 15.062, "c": 6.125}, "sites": [["Ba", "4a", 0, 0.25, 0.25], ["H", "16i", 0.1208, 0.0436, 0.6195], ["P", "8f", 0, 0.6021, 0.25], ["O", "16i", 0.1497, 0.1543, 0.896]], "relaxed_in": "r²SCAN+rVV10", "starting_structure": "a measured one from the Crystallography Open Database"}, "ground_state": {"method": "r²SCAN+rVV10", "program": "dft", "energy_above_hull_meV_per_atom": 53, "magnetic_order": "none"}, "notes_on_the_results": {"notes": ["The second strongest line, at 1149 cm⁻¹, is 93% as strong as the strongest, so a small error could make them change places.", "The Born charges, as means over directions and each element's atoms, are 2.67 for Ba, −0.28 for H, 2.44 for P and −1.61 for O. A line's dipole needn't follow from the mean Born charges, since their principal values run from 1.84 to 3.09 for P and from −2.43 to −1.06 for O."]}, "run_times": {"this_property": ["r²SCAN+rVV10 finite-difference Γ-point phonons with their ground state (22 atoms, 36 k-points): 55 s on 16 vCPUs (AMD EPYC).", "r²SCAN DFPT permittivity and Born charges with their ground state (22 atoms, 36 k-points, further k-points of its own for the field's response): 12 s on 16 vCPUs (AMD EPYC).", "Together these used 18 vCPU-minutes."]}}